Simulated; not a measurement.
{"formula": "Ti5Si4", "space_group": "P4_12_12", "property": "surface energy and work function", "of": {"face": "(0 0 1)", "terminations": ["Ti, with Ti at 0.39 Å and Si at 0.77 Å beneath it as cut", "Ti, with Si at 0.38 Å beneath it as cut"]}, "method": {"name": "r²SCAN on a slab", "program": "dft", "known_error": "In our r²SCAN tests, work functions were 0.2 eV too low on average and up to 0.7 (37 faces of 16 crystals), and five elements' mean surface energies within 21% of measurement; compounds' are untested."}, "notes": ["The surface stress is rough: in our test on one face of a metal, it went from 0.8 to 1.9 N/m with the mesh and the thickness.", "The cut breaks 29.1 Ti–Si (2.56 to 2.83 Å), 29.1 Ti–Ti (2.83 to 3.40 Å) and 4.5 Si–Si (2.41 Å) bonds per nm², for the two new faces together.", "The slab's two sides differ, so its energy and stress are their means, and any pair of numbers is in the order of the terminations.", "The slab is bare and stoichiometric. A learned potential (PET-OMat) chose its cut and starting positions, from which r²SCAN relaxed it, with its middle held. A reconstruction may have been missed, and no other thickness was tried."], "structure": {"cell": {"a": 6.684, "c": 12.157}, "sites": [["Ti", "4a", 0.1713, 0.1713, 0], ["Ti", "8b", 0.0028, 0.3458, 0.2178], ["Ti", "8b", 0.0041, 0.8507, 0.1219], ["Si", "8b", 0.0453, 0.3007, 0.8131], ["Si", "8b", 0.1427, 0.7946, 0.9227]], "relaxed_in": "r²SCAN", "starting_structure": "a calculated one from the Materials Project", "slab": {"atoms": 36, "thickness_A": 12.2, "surface_cell": {"a": 6.68, "b": 6.68, "gamma": 90.0}}}, "values": {"mean_surface_energy_J_per_m2": 2.31, "work_function_eV": [3.52, 4.35], "mean_tensile_surface_stress_averaged_over_directions_N_per_m": 1.3, "outer_atoms_move_out_from_slab_middle_A": [{"Ti": -0.11}, {"Ti": -0.31}]}, "ground_state": {"method": "r²SCAN", "program": "dft", "energy_above_hull_meV_per_atom": 0, "magnetic_order": "none"}, "notes_on_the_results": {"notes": ["Another cut of this face gives 2.3 J/m², as the mean of its two sides."]}, "run_times": {"this_property": ["The learned potential PET-OMat, first guess at the structure, which DFT may not use (36 atoms): 11 s on 4 vCPUs (AMD EPYC).", "The learned potential PET-OMat, screening and relaxations of candidate slabs, 4 runs: from 45 s (at most 112 atoms, 1 face) to 3.9 min (at most 200 atoms, 5 faces) on 16 vCPUs, summing to 8.5 min.", "r²SCAN relaxation in a fixed cell, 5 runs (cell with vacuum, 5 steps): from 64 s (36 atoms, 36 k-points) to 3.3 min (108 atoms, 12 k-points) on 16 vCPUs (AMD EPYC), summing to 11 min.", "r²SCAN single point, 9 runs: from 53 s (36 atoms, 486 k-points) to 3.8 min (108 atoms, 30 k-points, cell with vacuum) on 16 vCPUs (AMD EPYC), summing to 19 min.", "Together these used 10 vCPU-hours.", "These runs were for 5 cuts of its faces together."]}}